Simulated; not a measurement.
{"formula": "Y2Ni2Ga", "space_group": "Cmmm", "property": "orbital make-up of the electronic states", "method": {"name": "r²SCAN, with Löwdin's projections of the states", "program": "our DFT code", "known_error": "In our tests on 61 crystals, our DFT code and VASP agreed within 0.05 eV on a centre and 1 point on a share nine times in ten, but another choice of orbitals often changes a share by 10 to 60% of itself, and typically moves a centre by 0.1 eV, or by 0.3 for an early metal's d and 0.7 for a metal's p."}, "notes": ["Our DFT code projects the states on free atoms' orbitals, made orthogonal by Löwdin's method, and our own script averages over energy, so counts and shares are approximate.", "A shell's centre is the mean energy of the middle 80% of its filled states, over all its element's atoms, and its marks are the means around their 10% and 90% points. Its count includes its share of the bonds, so a formally empty shell has one too.", "Energies are from the Fermi level, and states are counted down to −12 eV, or −17 for Y 4d, Ga 4s and Ga 4p. A shell may have gaps between its marks, so its centre is a mean and needn't be a level. Weight in a distant band can pull a mark far out, and the centre too.", "Densities of states are of both spins, and are converged to about 5%, except beside narrow peaks and in dips. Those at the Fermi level are averaged over about 0.1 eV, so beside a steep edge they take in its tail.", "The rest of the states lies in shells that aren't named, such as most elements' outer s, or in no orbital, as between the atoms. Most metals' empty p shells aren't projected on, so their neighbours' counts and shares take in part of that weight.", "The d shell of Y is wide enough to take in part of the neighbours' states, so its weight in the filled states and at the Fermi level can be too high."], "caution": "The crystal's structure or ground state is in some doubt; see the notes after the results.", "structure": {"cell": {"a": 3.82, "b": 13.486, "c": 3.675}, "sites": [["Y", "4i", 0, 0.1303, 0], ["Ni", "4j", 0, 0.3038, 0.5], ["Ga", "2c", 0.5, 0, 0.5]], "relaxed_in": "r²SCAN", "starting_structure": "a calculated one from the Alexandria database"}, "values": {"filled_shells": {"Y 4d": {"electrons_per_atom": 2.1, "centre_eV": -2.27, "lower_mark_eV": -5.0, "upper_mark_eV": -0.4}, "Ni 3d": {"electrons_per_atom": 8.9, "centre_eV": -1.93, "lower_mark_eV": -2.9, "upper_mark_eV": -0.9}, "Ga 4s": {"electrons_per_atom": 1.2, "centre_eV": -6.33, "lower_mark_eV": -7.5, "upper_mark_eV": -3.3}, "Ga 4p": {"electrons_per_atom": 2.3, "centre_eV": -2.01, "lower_mark_eV": -4.5, "upper_mark_eV": -0.4}}, "states_at_the_fermi_level_per_eV_per_atom": 0.54, "mean_states_per_eV_per_atom_in_ranges_from_the_fermi_level": {"−1.5 to 0 eV": 1.14, "−0.3 to 0 eV": 0.6, "0 to 0.3 eV": 0.56, "0 to 1.5 eV": 0.65}, "shares_at_the_fermi_level_percent": {"Y 4d": 37, "Ni 3d": 30, "Ga 4p": 18, "Ga 4s": 1, "the rest": 15}, "states_at_the_fermi_level_per_eV_per_atom_of_its_element": {"Y 4d": 0.49, "Ni 3d": 0.4, "Ga 4s": 0.035, "Ga 4p": 0.48}}, "ground_state": {"method": "r²SCAN", "program": "our DFT code", "energy_above_hull_meV_per_atom": 25, "magnetic_order": "none"}, "notes_on_the_results": {"notes": ["Within 1.5 eV of the Fermi level the density of states, per eV and atom and averaged over about 0.1 eV, is highest (2.46) at the lower end of that range. Within 1.5 eV of the Fermi level it is lowest (0.53) at +0.05 eV.", "The remaining notes are on the crystal's structure and ground state.", "The crystal lies 25 meV per atom above another structure of this formula, one from the Materials Project in space group Immm."]}, "run_times": {"this_property": ["Our DFT code, r²SCAN single point with density of states (5 atoms, 10×10×10 k-mesh, 18×18×18 k-mesh for the density of states): 19 s on 16 vCPUs (AMD EPYC)."]}}